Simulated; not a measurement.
{"title": "Infrared bands before and after a step. AsH₃(g) → AsH₂* + H*, at the two atoms of one dimer (bare Ge and bare Ge) on Si(001)-2×1, with its top two layers of Ge", "sort": "dissociative adsorption", "process": "epitaxy on Si from the vapour, or its doping, pretreatment or contamination", "equation": "AsH₃(g) → AsH₂* + H*", "surface": "Si(001)-2×1, with its top two layers of Ge: rows of dimers, eight to a cell. It is clean. The site is the two atoms of one dimer (Ge and Ge), which are bare. In the equation, * marks a group on the surface.", "molecules": ["arsine"], "series": [{"series": "dissociative adsorption, as the top layers change (reaction: AsH₃(g) → AsH₂* + H*; crystal: Si; face: (001)-2×1; cover of the other sites: none; site: the two atoms of one dimer)", "what_changes": "the top layers", "here": "with its top two layers of Ge, at the two atoms of one dimer (bare Ge and bare Ge)"}, {"series": "dissociative adsorption, as the reaction changes (crystal: Si; face: (001)-2×1; cover of the other sites: none; top layers: with its top two layers of Ge; at the two atoms of one dimer (bare Ge and bare Ge))", "what_changes": "the reaction", "here": "AsH₃(g) → AsH₂* + H*"}], "method": {"structures": "The slab has 7 atomic layers, and was built at the bulk's r²SCAN+rVV10 lattice constants. Its lowest two layers are held, as is the underside's ending of H. The top's reconstruction and cover were chosen, and weren't tested against others. A learned potential (or in a few steps a rule) proposed the step's product, and r²SCAN+rVV10 in our DFT code relaxed it and the surface before the step. Lower forms may exist. The periodic cell is 15.37 by 15.37 Å at 90°, with about 10 Å of vacuum along z. For this record each method relaxed all but the 64 held atoms again, in that same cell, by our quasi-Newton optimiser on VASP's forces, to 0.015 eV/Å unless a doubt says otherwise.", "dft": "Plane-wave PAW DFT in VASP 6.6.1, with a cutoff of 520 eV, the single k-point (0.25, 0.25), Gaussian smearing of 0.02 eV, a dipole correction, and no spin unless a note says so. A value is r²SCAN+rVV10's unless it names another method.", "vibrations": "Each method's force constants are from central differences of its forces, at ±0.03 Å, or ±0.015 Å for an H on C, N, O, F or another H. Only the atoms whose positions are listed move: the added and the reacting groups, some other groups whose bond to H the step stretches, shortens or turns, and some of the atoms that hold them. The others are held in place, and atoms that a translation of the slab relates share their constants.", "bands": "A band gathers nearby modes with one assignment, and gives their summed intensity and their mean wavenumber, weighted by the intensities of r²SCAN+rVV10's modes. Another method's modes, and those with every moving H replaced by D, are matched by overlap, and left out where that is poor. Modes under 300 cm⁻¹ aren't given, nor the slab's own, nor most that are dark because like groups move out of phase. A band's coupling is the kinetic energy that the held neighbours would have as free masses, as a share of its own. It's stated from 4%, where the band is less sure, and the band is left out from 8%, or from 30% for a ligand's own motion. Some that are given still lie among the slab's own phonons, and would mix with them.", "assignments": "Our code makes the assignments, by each bond's share of the potential energy and the bends' kinetic energies. Shares are rough for bends, and for bonds in a ring or a bridge, so a name with a share under half is unsure too. “On” lists a group's bonded neighbours, and a dash says nothing of a bond's order. A force constant is the Cartesian one between the bond's two atoms, along the bond, and not a valence one.", "intensities": "An intensity is the usual double-harmonic one, per mole of cells, for only the named directions of the field. The normal one is from the slope of the whole cell's dipole, so it includes the slab's screening, and is that for a field in the vacuum. That slope is found from the forces in fields of ±0.1 V/Å. The in-plane one sums both directions, from PBEsol's Born charges by perturbation theory, with no dipole correction. These are rough on so few k-points, and what their sum misses zero by is taken off the slab's own heavy atoms.", "anharmonicity": "“With anharmonicity” is an estimate for stretches of H, which takes each bond as a Morse oscillator whose exponent is from DFT's forces at ±0.06 Å, with one exponent for all of a carbon's H. It's rough for hydrogen-bonded groups."}, "known_errors": ["Against 31 measured bands of groups on semiconductors, r²SCAN+rVV10's wavenumbers (with anharmonicity for stretches of H, and otherwise harmonic) are a median 0.6% off, or 12 cm⁻¹, with 12 too high. 30 are within 6%, and the worst is 7% off. Of 23 differences of 20 cm⁻¹ or more between like bands, 23 have the right sign, and their median error is 30%. That passed our marks, which were a median of 2.5%, nine in ten within 6%, four signs in five, and differences to 50%.", "Intensities weren't checked on surfaces. In 21 measured bands of 8 small gases, r²SCAN+rVV10's are a median 18% off, and lie between 0.7 and 1.6 times the measured ones, which are themselves unsure by 10 to 20%.", "On 10 structures, letting one more shell of atoms move moved the bands above 1200 cm⁻¹ by a median of under 0.1% (at most 0.9%), and moved or split the lower ones by a median 0.7% (at most 7.4%). The former's intensities of over 10 km/mol changed by a median of under 1% (at most 87%).", "On 10 structures, a cutoff of 800 eV with finer grids (or on a metal a finer k-mesh and semicore shells) moved the bands above 1200 cm⁻¹ by a median 0.4% (at most 0.9%), and moved or split the lower ones by a median 0.2% (at most 2.1%). The former's intensities of over 10 km/mol changed by a median 3% (at most 25%).", "Wavenumbers are unscaled, and are for this one structure at rest, with its periodic images moving in phase. Overtones, Fermi resonances, line widths, temperature, other conformers and sites, and coupling to groups that are held are all left out."], "after_the_step": {"moving_atoms": "Ge₂AsH₃", "modes_given": "8 of 18", "bands": [{"assignment": "As–H stretch of AsH₂ on Ge", "at": "As145", "modes": 2, "harmonic_per_cm": {"r²SCAN+rVV10": 2141, "rev-vdW-DF2": 2046, "PBEsol": 2050}, "range_per_cm": [2118, 2146], "with_anharmonicity_per_cm": 2060, "harmonic_with_D_per_cm": 1525, "normal_intensity_km_per_mol": {"r²SCAN+rVV10": 4.0, "rev-vdW-DF2": 3.8, "PBEsol": 3.9}, "in_plane_intensity_km_per_mol": {"PBEsol": 67}, "bond_Å": {"r²SCAN+rVV10": 1.525, "rev-vdW-DF2": 1.542, "PBEsol": 1.541}, "force_constant_eV_per_Å2": 16.3}, {"assignment": "Ge–H stretch of GeH on three Ge", "at": "Ge12", "modes": 1, "harmonic_per_cm": {"r²SCAN+rVV10": 2071, "rev-vdW-DF2": 1971, "PBEsol": 2003}, "with_anharmonicity_per_cm": 1990, "harmonic_with_D_per_cm": 1475, "normal_intensity_km_per_mol": {"r²SCAN+rVV10": 18, "rev-vdW-DF2": 18, "PBEsol": 15}, "in_plane_intensity_km_per_mol": {"PBEsol": 61}, "bond_Å": {"r²SCAN+rVV10": 1.538, "rev-vdW-DF2": 1.555, "PBEsol": 1.548}, "force_constant_eV_per_Å2": 15.3}, {"assignment": "scissor of AsH₂ on Ge", "at": "As145", "modes": 1, "harmonic_per_cm": {"r²SCAN+rVV10": 970, "rev-vdW-DF2": 939, "PBEsol": 926}, "harmonic_with_D_per_cm": 690, "normal_intensity_km_per_mol": {"r²SCAN+rVV10": 0.3, "rev-vdW-DF2": 0.1, "PBEsol": 0.1}, "in_plane_intensity_km_per_mol": {"PBEsol": 39}}, {"assignment": "rock of AsH₂ on Ge", "at": "As145", "modes": 1, "harmonic_per_cm": {"r²SCAN+rVV10": 620, "rev-vdW-DF2": 589, "PBEsol": 594}, "harmonic_with_D_per_cm": 443, "normal_intensity_km_per_mol": {"r²SCAN+rVV10": 2.0, "rev-vdW-DF2": 1.8, "PBEsol": 2.8}, "in_plane_intensity_km_per_mol": {"PBEsol": 88}}, {"assignment": "wag of AsH₂ on Ge", "at": "As145", "modes": 1, "harmonic_per_cm": {"r²SCAN+rVV10": 589, "rev-vdW-DF2": 564, "PBEsol": 558}, "harmonic_with_D_per_cm": 425, "normal_intensity_km_per_mol": {"r²SCAN+rVV10": 3.1, "rev-vdW-DF2": 3.3, "PBEsol": 2.2}, "in_plane_intensity_km_per_mol": {"PBEsol": 120}}, {"assignment": "bend of GeH on three Ge", "at": "Ge12", "modes": 2, "harmonic_per_cm": {"r²SCAN+rVV10": 558, "rev-vdW-DF2": 528, "PBEsol": 533}, "range_per_cm": [549, 561], "harmonic_with_D_per_cm": 398, "normal_intensity_km_per_mol": {"r²SCAN+rVV10": 0.7, "rev-vdW-DF2": 0.7, "PBEsol": 0.6}, "in_plane_intensity_km_per_mol": {"PBEsol": 920}}], "agreement": "rev-vdW-DF2's wavenumbers lie a mean 4.5% below r²SCAN+rVV10's, and it agrees on the order of 4 of 4 pairs of bands 20 to 200 cm⁻¹ apart. PBEsol's wavenumbers lie a mean 4.3% below r²SCAN+rVV10's, and it agrees on the order of 4 of 4 pairs of bands 20 to 200 cm⁻¹ apart.", "positions_Å": "Ge11 8.28 7.68 13.83; Ge12 10.76 7.69 13.87; As145 7.47 7.53 16.13; H146 11.40 7.69 15.26; H147 6.02 7.50 15.64; H148 7.42 9.05 16.26"}, "difference_spectrum": {"about": "r²SCAN+rVV10's harmonic spectrum of the moving groups alone, after the step less before, for a field along the normal, with Gaussian lines 20 cm⁻¹ wide at half height. These are its largest peaks above 1030 cm⁻¹ that come from the bands given, each as the km/mol of one line of the same height. A band that only shifts makes a loss beside a gain, though one of the two can be too low or too weak to be listed. Gases aren't included. Nor are any groups that were held, whose intensities can change by as much or more, as an adsorbate screens or turns them.", "peaks": [{"per_cm": 2146, "gain": 3.7, "mostly": "As–H stretch of AsH₂ on Ge"}, {"per_cm": 2071, "gain": 18, "mostly": "Ge–H stretch of GeH on three Ge"}]}, "notes": ["No bands were calculated before the step, where the reacting site has only bare atoms."], "run_times": ["r²SCAN+rVV10 relaxation in VASP, after a rough warm-up in PBEsol (148 atoms): 1,278 s on 32 vCPUs (AMD EPYC).", "r²SCAN+rVV10 force constants and dipole derivatives by finite differences in VASP, after a rough warm-up in PBEsol, 2 runs (148 atoms): 11,921 to 19,622 s each on 32 vCPUs (AMD EPYC).", "r²SCAN+rVV10 forces in two fields along the normal in VASP, after a rough warm-up in PBEsol (148 atoms): 2,281 s on 32 vCPUs (AMD EPYC).", "rev-vdW-DF2 relaxation in VASP, after a rough warm-up in PBEsol (148 atoms): 1,470 s on 32 vCPUs (AMD EPYC).", "rev-vdW-DF2 force constants and dipole derivatives by finite differences in VASP, after a rough warm-up in PBEsol (148 atoms): 13,436 s on 32 vCPUs (Intel Xeon).", "rev-vdW-DF2 forces in two fields along the normal in VASP, after a rough warm-up in PBEsol (148 atoms): 1,335 s on 32 vCPUs (AMD EPYC).", "PBEsol relaxation in VASP, after a rough warm-up in PBEsol (148 atoms): 1,132 s on 32 vCPUs (AMD EPYC).", "PBEsol force constants and dipole derivatives by finite differences in VASP, after a rough warm-up in PBEsol (148 atoms): 10,485 s on 32 vCPUs (AMD EPYC).", "PBEsol Born charges by perturbation theory in VASP, after a rough warm-up in PBEsol (148 atoms): 7,644 s on 32 vCPUs (Intel Xeon).", "PBEsol forces in two fields along the normal in VASP, after a rough warm-up in PBEsol (148 atoms): 994 s on 32 vCPUs (AMD EPYC)."]}